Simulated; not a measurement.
{"formula": "Ag3PbBr2F6", "space_group": "C2/m", "property": "Bader charges", "method": {"name": "r²SCAN, with Bader's analysis of the density", "program": "our DFT code", "known_error": "In our tests on over 100 crystals, our DFT code's and VASP's mean charges of an element differed by 0.01 e in the median, and by about 0.3 e at most, in perchlorates, where our DFT code's match a calculation with all the electrons."}, "notes": ["Sites are numbered by element in the order of the structure's list, and are given only where an element's atoms differ by 0.05 e or more.", "A Bader charge is not an oxidation state: in a salt it's usually smaller, and in an alloy it also counts how the atoms share the space.", "Our own script averages the atoms' charges, and gives any maximum of the density on a bond between two like atoms of a non-metal or metalloid to those atoms.", "Electrons between the atoms, as in an electride, count as an atom's unless the density has a maximum there.", "The values leave out spin–orbit coupling.", "The remaining notes are on the crystal's structure and ground state.", "Without a U, r²SCAN can turn an insulating oxide or halide with moments into a metal.", "r²SCAN can give a metal moments that are too large, or that the real one lacks, and can choose the wrong order."], "values": {"mean_charges_e": {"Ag": 0.79, "Pb": 2.44, "Br": -0.32, "F": -0.7}, "charges_of_unlike_sites_e": {"Ag1": 0.9, "Ag2": 0.74}, "mean_basin_volumes_Å3": {"Ag": 18.9, "Pb": 13.5, "Br": 30.2, "F": 15.2}}, "structure": {"cell": {"a": 13.27, "b": 6.758, "c": 4.954, "beta": 92.18}, "sites": [["Ag", "2a", 0, 0, 0], ["Ag", "4f", 0.25, 0.25, 0.5], ["Pb", "2d", 0, 0.5, 0.5], ["Br", "4i", 0.1856, 0, 0.8487], ["F", "4i", 0.3612, 0, 0.2893], ["F", "8j", 0.063, 0.2745, 0.2691]], "relaxed_in": "r²SCAN", "starting_structure": "a calculated one from the Alexandria database"}, "ground_state": {"method": "r²SCAN", "program": "our DFT code", "energy_above_hull_meV_per_atom": 24, "magnetic_order": "ferromagnetic"}, "notes_on_the_results": {"notes": ["The remaining notes are on the crystal's structure and ground state.", "The ground state's Fermi level lies about 0.5 eV below a gap of about 0.7 eV, with 1 hole between them for every 12 atoms."]}, "run_times": {"this_property": ["Our DFT code, r²SCAN single point with Bader charges (12 atoms, 480 k-points, spin-polarised): 94 s on 16 vCPUs (Intel Xeon)."]}}